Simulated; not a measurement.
{"formula": "BaMgBiF", "space_group": "P4/nmm", "property": "point defect", "of": {"defect": "O on Bi's site"}, "method": {"name": "r²SCAN+rVV10 supercell at one k-point, searched from several starting structures in PBEsol, corrected for its size, and set against HSE06's band edges", "program": "VASP 6.6.1, with our DFT code for the band edges and the permittivity, and pydefect 0.10.1 for the correction"}, "notes": ["Charges from +1 to −1 were calculated, in a supercell of 48 atoms whose images lie 10.4 Å apart. There, at one mean-value k-point, away from Γ, VASP relaxed ten defect structures with PBEsol, and then, with r²SCAN+rVV10, the best at each charge that the defect held. A relaxation stops, often at its first step in the second functional, once it is predicted to gain under 4 meV more in the first or 8 meV in the second, and that gain is counted. One that runs out of steps may have up to 50 meV left. The size correction (after Kumagai and Oba) uses a static permittivity of 14.4 to 15.7 by axis.", "F₂ and O₂ are taken as no richer than at 1000 K and 1 bar, and all else is at 0 K.", "Only the nearest neighbours are listed, so longer bonds may be left out.", "The remaining notes are on the crystal's structure and ground state.", "Without spin–orbit coupling, the gap in r²SCAN+rVV10 of a compound of Pb, Bi or Po can be far wider than the real one, as it is in PbTe and Bi₂Te₃.", "With spin–orbit coupling a gap in r²SCAN+rVV10 is usually too narrow, so it needn't be nearer the real one than the gap without."], "structure": {"origin_choice": 2, "cell": {"a": 4.656, "c": 9.748}, "sites": [["Ba", "2c", 0.25, 0.25, 0.3655], ["Mg", "2a", 0.75, 0.25, 0], ["Bi", "2c", 0.25, 0.25, 0.8156], ["F", "2b", 0.75, 0.25, 0.5]], "relaxed_in": "r²SCAN+rVV10", "starting_structure": "a calculated one, made by putting other elements into a structure from the Materials Project or the Crystallography Open Database and relaxing it with the learned potential PET-OMat"}, "values": {"host_band_gap_eV": 1.5, "stable_charges": [1, 0], "transition_levels": [{"charges": "+1/0", "above_valence_band_eV": 1.25, "below_conduction_band_eV": 0.24}], "formation_energy_with_fermi_level_at_valence_band_top_eV": {"+1": 1.1, "0": 2.36, "-1": 3.96}, "formation_energy_with_fermi_level_in_mid_gap_eV": 1.85, "growth_for_these_energies": {"favours_the_defect": "most", "chemical_potentials_from_elements_at_0_K_eV": {"O": -6.05, "Bi": -1.71}, "in_equilibrium_with": ["elemental Mg", "solid BaF₂ from the Materials Project", "solid MgO from the Materials Project", "solid Ba₅Bi₃F from Alexandria"]}, "unpaired_electrons": {"+1": 0, "0": 1}, "capture_of_a_carrier": {"charge_before": 0, "captures": "hole", "zero_phonon_line_eV": 1.26, "relaxation_energy_eV": 0.45, "mean_phonon_energy_meV": 31, "huang_rhys_factor": 14.8, "classical_barrier_to_nonradiative_capture_eV": 0.35, "emission_peak_if_radiative_eV": 0.8, "emission_width_at_300_K_eV": 0.38}}, "ground_state": {"method": "r²SCAN+rVV10", "program": "our DFT code", "energy_above_hull_meV_per_atom": 0, "magnetic_order": "none"}, "notes_on_the_results": {"notes": ["Aligned by the mean electrostatic potential, HSE06's valence-band top lies 0.17 eV below r²SCAN+rVV10's, and its conduction-band bottom 0.04 eV above r²SCAN+rVV10's, whose gap is 1.29 eV with the supercell's settings. These values leave out spin–orbit coupling, which narrows the ground state's gap by 0.56 eV. Unless it is said below, a deep level stays put while those edges move, so its depth changes by that edge's shift.", "No negative state was found to be stable in the gap (though the crossing (0/−1) lies only 0.10 eV inside the conduction band).", "At a charge of +1, it has 4 Mg at 2.10 Å, where Bi had 4 Mg at 2.94 Å and 4 Ba at 3.74 Å (of which 4 Ba are now 4.76 Å away), and lies 1.5 Å off the site. At a charge of 0, with one unpaired electron and 41% of the atoms' spin on one O, one Bi and one Ba, it has 4 Mg at 2.04 to 2.09 Å, where Bi had 4 Mg at 2.94 Å and 4 Ba at 3.74 Å (of which 4 Ba are now 4.74 to 4.81 Å away), and lies 1.7 Å off the site.", "At a charge of 0 the defect can capture a hole from the valence-band top, which frees 1.26 eV. The atoms then move, by 3.6 amu^½ Å in mass-weighted distance, and give 0.45 eV to phonons, so the emission peaks at 0.80 eV. Of that relaxation, 0.16 eV is the correction for the cell's size, mostly for the ions' polarisation beyond it. The motion and its forces are only those within the cell. By the forces that set off that motion, the phonons' mean energy is 31 meV, and so the Huang–Rhys factor is 15. That makes the band 0.28 eV wide at half its height in the cold, and 0.38 eV at 300 K. The two states' parabolas cross 0.35 eV up, which is the classical barrier to capture without light. Any error in HSE06's gap passes into these energies. Stiff modes rule the phonons' mean energy, so the Huang–Rhys factor is a lower bound. In our tests in GaN, this method's emission peaks were 0.15 to 0.9 eV too low."], "on_the_method": {"known_error": "Twenty donors' levels were 0.15 eV from measured ones on average, but the seven deeper than 0.1 eV were 0.4 off and the worst 1.4; formation energies were 0.5 eV off for Schottky and Frenkel pairs, nearly all in halides, and a like calculation of neutral oxygen vacancies was 0.8 eV off."}}, "run_times": {"this_property": ["Our DFT code, r²SCAN single point, 2 runs (8 atoms): 9 s (75 k-points) and 16 s (192 k-points) on 4 vCPUs (AMD EPYC).", "Our DFT code, r²SCAN single point with band energies, 2 runs (8 atoms, 75 k-points): 7 s (bands at 3 k-points) and 25 s (bands at 58 k-points) on 4 vCPUs (AMD EPYC).", "Our DFT code, HSE06 single point (8 atoms, 64 k-points): 24 s on 16 vCPUs (AMD EPYC).", "Our DFT code, r²SCAN single point with band energies (8 atoms, 147 k-points, bands at 4 k-points): 11 s on 4 vCPUs (AMD EPYC).", "Our DFT code, r²SCAN DFPT Γ-point phonons, permittivity and Born charges with their ground state (8 atoms, 100 k-points, 500-point k-mesh for the density and further k-points of its own for the field's response): 59 s on 16 vCPUs (AMD EPYC).", "pydefect, finite-size charge corrections, 13 runs: 2 to 3 s each on 4 vCPUs (Intel Xeon), summing to 27 s.", "Its runs, timed or not, include those on the perfect crystal, and any on an element, but not those behind its hull of competing phases."]}}